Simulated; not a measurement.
{"formula": "Ca2OTe", "space_group": "P4/nmm", "property": "band gap under pressure", "method": {"name": "r²SCAN, from cells of slightly less and more volume with the shape and atoms relaxed, at 0 K", "program": "dft", "known_error": "In our tests of r²SCAN on nine mostly stiff crystals without moments, the gap's dE/d ln V was on average 1.0 eV from the measured one and its dE/dP 7 meV per GPa, though a soft crystal's error per GPa can be many times that."}, "notes": ["The slopes leave out spin–orbit coupling, which can change them.", "The remaining notes are on the crystal's structure and ground state.", "The gap in r²SCAN is typically 20 to 30% too narrow, by our tests.", "With spin–orbit coupling a gap in r²SCAN is usually too narrow, so it needn't be nearer the real one than the gap without."], "values": {"gap_slope_with_pressure_meV_per_GPa": -44.7, "gap_slope_with_log_volume_eV": 2.5, "least_direct_gap_slope_with_log_volume_eV": 2.55, "hydrostatic_bulk_modulus_GPa": 55.8}, "structure": {"origin_choice": 2, "cell": {"a": 4.505, "c": 9.035}, "sites": [["Ca", "2a", 0.75, 0.25, 0], ["Ca", "2c", 0.25, 0.25, 0.3246], ["O", "2c", 0.25, 0.25, 0.0776], ["Te", "2c", 0.25, 0.25, 0.6859]], "relaxed_in": "r²SCAN", "starting_structure": "a guess, made by putting other elements into another crystal's structure, and relaxing or resizing it with learned potentials"}, "ground_state": {"method": "r²SCAN", "program": "dft", "energy_above_hull_meV_per_atom": 26, "band_gap_eV": 2.29, "band_gap_with_spin_orbit_eV": 2.11, "magnetic_order": "none"}, "notes_on_the_results": {"notes": ["With 2% less and more volume (steps of 0.02 in ln V), and the shape and atoms relaxed, the pressure changes by +1.17 and −1.06 GPa, which is a bulk modulus of 55.8 GPa. Each 1% of volume changes a by 0.28% and c by 0.45%.", "The r²SCAN gap changes by −52 meV when squeezed and by +48 meV when stretched, so dE/d ln V is 2.50 eV and dE/dP is −44.7 meV per GPa.", "The least direct gap changes by −53 meV when squeezed and by +49 meV when stretched, so its dE/d ln V is 2.55 eV and its dE/dP is −45.7 meV per GPa."]}, "run_times": {"this_property": ["r²SCAN relaxation in a fixed cell, 5 runs (8 atoms, 192 k-points): from 10 s (1 step) to 21 s (4 steps) on 4 vCPUs (AMD EPYC), summing to 82 s.", "r²SCAN single point with band energies, 3 runs (8 atoms, 75 k-points, bands at 31 k-points): 9 to 10 s each on 4 vCPUs (AMD EPYC), summing to 29 s.", "Together these used 7.4 vCPU-minutes."]}}